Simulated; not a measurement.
{"formula": "BaCu2", "space_group": "I4_1/amd", "property": "Bader charges", "method": {"name": "r²SCAN, with Bader's analysis of the density", "program": "our DFT code", "known_error": "In our tests on over 100 crystals, our DFT code's and VASP's mean charges of an element differed by 0.01 e in the median, and by about 0.3 e at most, in perchlorates, where our DFT code's match a calculation with all the electrons."}, "notes": ["A Bader charge is not an oxidation state: in a salt it's usually smaller, and in an alloy it also counts how the atoms share the space.", "Our own script averages the atoms' charges, and gives any maximum of the density on a bond between two like atoms of a non-metal or metalloid to those atoms.", "Electrons between the atoms, as in an electride, count as an atom's unless the density has a maximum there."], "values": {"mean_charges_e": {"Ba": 1.18, "Cu": -0.59}, "mean_basin_volumes_Å3": {"Ba": 27.7, "Cu": 22.8}}, "structure": {"origin_choice": 2, "cell": {"a": 4.427, "c": 14.946}, "sites": [["Ba", "4a", 0, 0.75, 0.125], ["Cu", "8e", 0, 0.25, 0.2918]], "relaxed_in": "r²SCAN", "starting_structure": "a calculated one from the Alexandria database"}, "ground_state": {"method": "r²SCAN", "program": "our DFT code", "energy_above_hull_meV_per_atom": 44, "magnetic_order": "none"}, "run_times": {"this_property": ["Our DFT code, r²SCAN single point with Bader charges (6 atoms, 576 k-points): 32 s on 4 vCPUs (Intel Xeon)."]}}